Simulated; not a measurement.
{"formula": "Sr2AuSi2", "space_group": "C2/m", "property": "electric field gradients and quadrupole couplings", "method": {"name": "r²SCAN", "program": "dft", "known_error": "These runs use's own PAW data, which differ from the ground state's."}, "notes": ["The gradients are for atoms at rest. Vzz is the tensor's principal value of largest size. A coupling is the size of eQVzz/h, for the isotope's tabulated quadrupole moment Q (Stone, IAEA, INDC(NDS)-0833, 2021). A site's number counts its element's sites in the structure's order.", "Spin–orbit coupling is left out, which can move the gradients at and beside Au. In our tests it moved some heavy elements' by next to nothing, and Bi's in Bi₂Se₃ by over half."], "caution": "Some of these results are doubtful; see the notes after them.", "structure": {"cell": {"a": 11.566, "b": 4.448, "c": 12.009, "beta": 123.55}, "sites": [["Sr", "4i", 0.0647, 0, 0.3475], ["Sr", "4i", 0.2029, 0, 0.0986], ["Au", "4i", 0.2387, 0, 0.6828], ["Si", "4i", 0.3821, 0, 0.4156], ["Si", "4i", 0.5053, 0, 0.1043]], "relaxed_in": "r²SCAN", "starting_structure": "a guess, made by putting other elements into a known structure and scaling its cell"}, "values": {"sites": {"Sr1": {"Vzz_1e21_V_per_m2": -3.12, "asymmetry": 0.41, "isotope": "87Sr", "quadrupole_coupling_size_MHz": 23.0, "highest_NQR_line_MHz": 3.78}, "Sr2": {"Vzz_1e21_V_per_m2": -3.38, "asymmetry": 0.03, "isotope": "87Sr", "quadrupole_coupling_size_MHz": 25.0, "highest_NQR_line_MHz": 4.16}, "Au": {"Vzz_1e21_V_per_m2": 48.5, "asymmetry": 0.04, "Vzz_axis": "at 90° to its shortest bond (to Si)", "isotope": "197Au", "quadrupole_coupling_size_MHz": 641, "highest_NQR_line_MHz": 321}, "Si1": {"Vzz_1e21_V_per_m2": -1.06, "asymmetry": 0.34}, "Si2": {"Vzz_1e21_V_per_m2": 1.81, "asymmetry": 0.63}}}, "ground_state": {"method": "r²SCAN", "program": "dft", "energy_above_hull_meV_per_atom": 49, "magnetic_order": "none"}, "notes_on_the_results": {"notes": ["By Löwdin's projections in the DFT code, Au's d orbitals hold 9.58 electrons, and dxy + dx²−y² − (dxz + dyz)/2 − dz² is −0.05, with z along the axis of Vzz. These counts move charge from anions to cations, so they compare only between sites with like neighbours, and to about 0.03 electron. A positive imbalance makes Vzz more positive, but uneven p orbitals, which aren't counted, often outweigh it.", "The gradient at Au is less sure than the known error says. Those of linear gold(I) were 11 to 38% too small, and those of square-planar gold(III) up to 1.9 mm/s off, most of all where the measured one is near zero.", "At Sr1, Sr2, Si1 and Si2, a coarser mesh of k-points may change the gradient by up to a quarter, or by 0.04 × 10²¹ V/m² where it is small.", "The remaining notes are on the crystal's structure and ground state.", "The crystal's relaxation moved far from the starting structure."]}, "run_times": {"this_property": ["r²SCAN single point with electric field gradients (10 atoms, 1,512 k-points): 26 s on 16 vCPUs (Intel Xeon).", "r²SCAN single point with electric field gradients on a coarser k-mesh as a check (10 atoms, 864 k-points): 3.2 min on 4 vCPUs (Intel Xeon).", "r²SCAN single point (10 atoms, 384 k-points): 13 s on 16 vCPUs (AMD EPYC).", "Together these used 23 vCPU-minutes."]}}